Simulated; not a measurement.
{"material": "amorphous Si₆₈C₂₂O₁₀ at 2.239 g/cm³", "family": "covalent amorphous films", "design": {"base": "Si", "second": "O", "second_percent": 10, "third": "C", "third_percent": 22, "fourth": null, "fourth_percent": 0, "packing": 91}, "nominal_atomic_percent": {"C": 22.0, "O": 10.0, "Si": 68.0}, "method": "Learned potentials (NEPs) cooled 6 melts of about 100 atoms (starting temperature 3000 to 3600 K) at 6.6 to 32 K/ps, at the design's density. Of several coolings of each, the amorphous one of lowest energy was annealed by the learned potential PET-MAD. The amorphous ones were 6 from the NEP fitted to PBEsol. r²SCAN+rVV10 then relaxed each glass's atoms at 0 K. Springs hindered gas molecules from forming while it was hot, and O from bonding to C or H. The density is an input. So fast a quench leaves far more dangling bonds than a real film has, and the composition may really crystallise or unmix. VASP then calculated the cells in r²SCAN+rVV10 at one k-point, without spin. A cell counts as relaxed if no force is over 0.15 eV/Å. A learned potential proposes how the ions follow a strain or a field, and directions in which it slides are pinned. That can leave one cell's modulus a fifth too high. The moduli are Voigt's averages, an upper bound. Neighbours are counted within 0.4 Å of the sum of their covalent radii but not across four-membered rings, and their means are over the atoms other than hydrogen. The mean bond length averages each kind of bond's median, and leaves out bonds to hydrogen. The formation energy is from the elements' crystals and molecules, whose runs had their own cutoff and k-meshes, with no correction. The electrons' responses are plain r²SCAN's. ε∞ and the Born charges are from our DFT code, by perturbation theory on a 6×6×6 mesh, and the ions' part of κ from its r²SCAN+rVV10 forces at one k-point, all with the cells as VASP had relaxed them. VASP's spectrum, of independent electrons on a 2×2×2 mesh, serves only to test each cell's gap and ε∞. No index is given.", "check_against_measurements": {"summary": "Against measurements on deposited films, at their measured densities, this method's mean error, and its root-mean-square error in a change, were: Young's modulus 15% high and 31% (9 cases, and 4 with no value); index 31% high and 76% (10 cases, and 7 with no value); dielectric constant κ 4% low and 23% (13 cases, and 1 with no value). Over amorphous materials of all sorts, they were 1% high and 2% for 50 bond lengths, and 1% high and 13% for 53 coordination numbers. The index did no better than predicting no change. No formation energy or thermal conductivity was compared. Those cases had ε∞, the Born charges and the forces from VASP, so κ with our DFT code's hasn't been compared with measurements.", "properties": {"Young's modulus": {"bar": "missed, with an error in a change of 31%, against a bar of 22% and 143% for predicting no change", "least_change_taken_as_resolved": "37%"}, "dielectric constant κ": {"bar": "missed, with an error in a change of 23%, against a bar of 15% and 40% for predicting no change", "least_change_taken_as_resolved": "27%"}, "mean bond length": {"bar": "missed, with an error in a change of 2.7% among films, against a bar of 2% and 22% for predicting no change", "least_change_taken_as_resolved": "4%"}, "mean coordination number": {"bar": "missed, with an error in a change of 13% (15% among films), against a bar of 10% and 69% for predicting no change", "least_change_taken_as_resolved": "17%"}}, "failed": {"refractive index": "an error in a change of 76%, against a bar of 3.5% and 18% for predicting no change"}}, "density_g_per_cm3": {"mean": 2.239, "standard_error": 0.0, "cells": 6}, "youngs_modulus_gpa": {"mean": 121.794, "standard_error": 3.195, "cells": 6}, "static_dielectric_constant": {"mean": 14.761, "standard_error": 0.53, "cells": 2}, "mean_coordination": {"mean": 3.647, "standard_error": 0.026, "cells": 6}, "mean_bond_length_angstrom": {"mean": 2.099, "standard_error": 0.005, "cells": 6}, "formation_energy_ev_per_atom": {"mean": -0.126, "standard_error": 0.01, "cells": 6}, "pressure_gpa": {"mean": -6.253, "standard_error": 0.635, "cells": 6}, "reuss_lower_bound_on_youngs_modulus_gpa": 118.83, "neighbours": null, "notes_on_the_results": {"why_null": "Values of neighbours that aren't known to be sound are left out.", "remarks": ["Cell 1 gave no response to a field. Its gap in r²SCAN is under 0.25 eV on the spectrum's mesh. Defect levels often inflate such a cell's ε∞, so it has no ε∞ or κ.", "Cell 3 gave no response to a field. Its gap in r²SCAN is under 0.25 eV on the spectrum's mesh. Defect levels often inflate such a cell's ε∞, so it has no ε∞ or κ.", "The cells that count have small voids, as 2% of their volume lies over 2.5 Å from any atom.", "HSE06's highest filled and lowest empty levels at Γ, which may be a defect's, lie 0.62, 0.85, 0.64, 0.68 eV apart in the cells. It puts the six levels on each side of the gap 0.40 eV further apart, on average, than r²SCAN does."]}, "run_times": ["melt and quenches on learned NEPs in LAMMPS, and an anneal on PET-MAD-S 1.6, 6 runs (100 atoms): 2,243 to 3,290 s each on 4 vCPUs (Intel Xeon).", "r²SCAN response to a field in our DFT code, 2 runs (100 atoms): 134 to 135 s each on one H100.", "r²SCAN+rVV10 force constants in our DFT code, along moves proposed by the learned potential PET-MAD-S 1.6, 2 runs (100 atoms): 564 to 621 s each on 8 vCPUs (Intel Xeon)."]}